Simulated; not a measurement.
{"formula": "MgRuGa", "space_group": "Amm2", "property": "optical response and colour of a metal", "method": {"name": "r²SCAN", "program": "dft", "known_error": "In our tests on 21 metals, its reflectance near 633 nm missed the measured one by 4 percentage points in the median, but by 19 to 28 in copper, TiN and AuAl₂, and in an earlier test by 38 in VN."}, "notes": ["The spectrum is that of independent particles, without local fields or spin–orbit coupling. The free electrons' damping isn't calculated, but taken as 0.1 eV. The transitions between bands are smeared by 0.1 eV, and their lifetimes, which would smooth peaks and dips, are left out.", "A reflectance is a flat surface's at normal incidence, and the colour is that of its mirror reflection in daylight. They and ε are means over polarisations. The film is free-standing and has that mean ε, and the sunlight is AM1.5G. The sphere is far smaller than the wavelength, and a value for a range is a mean over photon energy. The dip is the lowest clear local minimum from 390 to 750 nm, and its place is only rough.", "The lowest plasmon is taken as the first energy at which ε₁ rises through zero with an ε₂ under 2, or under 5 if that zero is sharp. The strongest peak of energy loss can lie far higher. Over 8 eV ε₁ often grazes zero, so the plasmon can be many eV wide, and another zero could have counted. Its energy hasn't been tested against measurement."], "caution": "The crystal's structure or ground state is in some doubt; see the notes after the results.", "structure": {"cell": {"a": 3.153, "b": 4.338, "c": 13.173}, "sites": [["Mg", "2a", 0, 0, 0], ["Mg", "2b", 0.5, 0, 0.1907], ["Ru", "2a", 0, 0, 0.3622], ["Ru", "2a", 0, 0, 0.6623], ["Ga", "2b", 0.5, 0, 0.514], ["Ga", "2b", 0.5, 0, 0.8192]], "relaxed_in": "r²SCAN", "starting_structure": "a calculated one from the Alexandria database"}, "values": {"unscreened_plasma_energy_of_free_electrons_eV": 4.28, "least_unscreened_plasma_energy_over_polarisations_eV": 4.08, "polarisation_of_plasmon_and_onset": "none, as they are those of the mean ε", "lowest_plasmon_eV": 17.52, "interband_onset_eV": null, "reflectance_percent": {"450 nm": 36, "550 nm": 49, "633 nm": 52, "650 nm": 52}, "permittivity_at_633_nm": {"ε1": 1.0, "ε2": 18}, "dip_in_reflectance": {"wavelength_nm": 400, "reflectance_percent": 34}, "interband_ε2": {"0.5 eV": 18, "0.75 eV": 21, "1 eV": 20, "1.25 eV": 18, "1.5 eV": 17, "2 eV": 17, "3 eV": 8.9, "5 eV": 13}, "colour_CIELAB": {"L*": 75, "a*": -1, "b*": 13, "C*": 13}, "sunlight_absorbed_by_an_opaque_piece_percent": 49, "daylight_through_a_10_nm_film_percent": 31, "width_of_hyperbolic_range_eV": 0.0, "absorption_of_a_small_sphere_in_water_um2_per_um3": {"400 to 700 nm": 18, "700 to 1350 nm": 6.4}, "mean_interband_ε2_from_800_to_2500_nm": 19}, "ground_state": {"method": "r²SCAN", "program": "dft", "energy_above_hull_meV_per_atom": 52, "magnetic_order": "none"}, "notes_on_the_results": {"notes": ["The free electrons' plasma energy is 4.28 eV (4.1 along a, 4.4 along b and 4.4 along c). The mean ε₁ first rises through zero at 1.15 eV, but with an ε₂ of 19 that is too damped to count as a plasmon. The lowest zero that is sharp, or has little loss, is the plasmon at 17.52 eV.", "Up to 8 eV, the mean ε₂ of the transitions between bands has local peaks of 23 at 0.9 eV and 14 at 4.7 eV. It is already over 1 at 0.3 eV, the lowest energy that is looked at, so no onset is given. A clear window, in which it stays under 1 just above the plasmon, is looked for only where the plasmon lies under 5 eV.", "At 633 nm, by axis, ε is 6.0 + 21i along a, −3.7 + 16i along b and 0.86 + 18i along c. Depending on the polarisation, it reflects 51% along a, 55% along b and 51% along c, a contrast of 4 points.", "Between 0.5 and 5 eV, a small sphere of it in water absorbs with its most prominent peak at 2.56 eV, where its cross-section for each volume is 23 μm² per μm³ and ε is −0.02 + 7.2i for the polarisation that absorbs most. By 5 eV that cross-section has risen further, to 39. The sphere's plasmon needs ε₁ near −3.5 and a small ε₂.", "From 1.08 eV to 2.56 eV, ε₁ is negative for one polarisation and positive for another, and that is the widest of several such stretches. But to count as hyperbolic it has to be larger in size than ε₂ in both, and no such range is 0.05 eV wide. Within that stretch it comes nearest at 1.99 eV, where ε is 5.3 + 20i along a, −3.9 + 15i along b and 0.73 + 17i along c.", "The remaining notes are on the crystal's structure and ground state.", "Another structure of this formula, one from OQMD in space group Cmcm, lies 22 meV per atom below the crystal."]}, "run_times": {"this_property": ["r²SCAN single point with independent-particle optics (6 atoms, 640 k-points, 160-point k-mesh for the optics, 79 bands, k·p interpolation between the k-points): 76 s on 4 vCPUs (Intel Xeon)."]}}